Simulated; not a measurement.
{"formula": "LiHg2GaS4", "space_group": "I-42m", "property": "band gap", "method": {"name": "HSE06, without phonons or spin–orbit coupling, but for the values that name the coupling", "program": "dft", "known_error": "In our tests on 150 semiconductors to which it gave 1 to 4 eV, HSE06 missed the measured gap by 0.3 eV on average, and was up to about 1 eV too narrow in ionic ones."}, "notes": ["The change that spin–orbit coupling makes to the gap is from HSE06 made self-consistent with it."], "structure": {"cell": {"a": 5.767, "c": 11.035}, "sites": [["Li", "2a", 0, 0, 0], ["Hg", "4d", 0, 0.5, 0.25], ["Ga", "2b", 0, 0, 0.5], ["S", "8i", 0.2373, 0.2373, 0.3895]], "relaxed_in": "r²SCAN", "starting_structure": "a calculated one, made by putting other elements into a structure from the Materials Project or the Crystallography Open Database and relaxing it with the learned potential PET-OMat"}, "values": {"band_gap_eV": 1.98, "gap_type": "direct", "valence_top_at": "Γ", "conduction_bottom_at": "Γ", "least_direct_gap_eV": 1.98, "band_gap_with_spin_orbit_eV": 1.96, "least_direct_gap_with_spin_orbit_eV": 1.96}, "ground_state": {"method": "r²SCAN", "program": "dft", "energy_above_hull_meV_per_atom": 21, "band_gap_eV": 1.39, "band_gap_with_spin_orbit_eV": 1.37, "magnetic_order": "none"}, "run_times": {"this_property": ["HSE06 single point with band energies (8 atoms, 75 k-points, bands at 2 k-points): 16 s on 16 vCPUs (AMD EPYC).", "HSE06 single point (8 atoms, 3×3×3 k-mesh): 6 s on 16 vCPUs (Intel Xeon).", "HSE06+SOC single point (8 atoms, 3×3×3 k-mesh): 42 s on 16 vCPUs (Intel Xeon).", "Together these used 17 vCPU-minutes."]}}